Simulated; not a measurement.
{"formula": "Sc8CO3N3", "space_group": "R-3m", "property": "surface energy and work function", "of": {"face": "(0 0 0 1)", "terminations": ["Sc, with 3 N at 1.22 Å beneath it as cut", "3 Sc, with CO3 at 1.30 Å beneath it as cut"]}, "method": {"name": "r²SCAN on a slab", "program": "dft", "known_error": "In our r²SCAN tests, work functions were 0.2 eV too low on average and up to 0.7 (37 faces of 16 crystals), and five elements' mean surface energies within 21% of measurement; compounds' are untested."}, "notes": ["The surface stress is rough: in our test on one face of a metal, it went from 0.8 to 1.9 N/m with the mesh and the thickness.", "The cut parts a slightly buckled plane of atoms, and a face that ends in the whole plane can have very different values.", "The cut breaks 42.7 Sc–Sc (3.10 to 3.24 Å), 17.1 Sc–N (2.24 Å) and 8.5 Sc–O (2.30 Å) bonds per nm², for the two new faces together.", "The slab's two sides differ, so its energy and stress are their means, and any pair of numbers is in the order of the terminations.", "The slab is bare and stoichiometric. A learned potential (PET-OMat) chose its cut and starting positions, from which r²SCAN relaxed it, with its middle held. A reconstruction may have been missed, and no other thickness was tried."], "values": {"mean_surface_energy_J_per_m2": 2.31, "work_function_eV": [1.38, 4.2], "mean_tensile_surface_stress_averaged_over_directions_N_per_m": 0.3, "outer_atoms_move_out_from_slab_middle_A": [{"Sc": -0.21}, {"Sc": -0.1}]}, "structure": {"cell": {"a": 6.368, "c": 15.657}, "sites": [["Sc", "6c", 0, 0, 0.2446], ["Sc", "18h", 0.1614, 0.8386, 0.0828], ["C", "3a", 0, 0, 0], ["O", "9e", 0.5, 0, 0], ["N", "9d", 0.5, 0, 0.5]], "relaxed_in": "r²SCAN", "starting_structure": "a calculated one from the Alexandria database", "slab": {"atoms": 30, "thickness_A": 10.4, "surface_cell": {"a": 6.37, "b": 6.37, "gamma": 120.0}}}, "ground_state": {"method": "r²SCAN", "program": "dft", "energy_above_hull_meV_per_atom": 15, "magnetic_order": "none"}, "run_times": {"this_property": ["The learned potential PET-OMat, first guess at the structure, which DFT may not use (15 atoms): 5 s on 4 vCPUs (AMD EPYC).", "The learned potential PET-OMat, screening and relaxations of candidate slabs, 3 runs (at most 112 atoms): from 31 s (1 face) to 2.3 min (13 faces) on 16 vCPUs, summing to 3.9 min.", "r²SCAN relaxation in a fixed cell, 5 runs (cell with vacuum): from 14 s (30 atoms, 36 k-points, 6 steps) to 3.7 min (60 atoms, 24 k-points, 6 steps) on 16 vCPUs, summing to 9.5 min.", "r²SCAN single point, 9 runs: from 19 s (30 atoms, 81 k-points, cell with vacuum) to 2.1 min (60 atoms, 45 k-points, cell with vacuum) on 16 vCPUs, summing to 8.5 min.", "Together these used 5.8 vCPU-hours.", "These runs were for 5 cuts of its faces together."]}}